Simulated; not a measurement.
{"property": "cleavage", "host": "ZrAl3", "host_structure": "D0₂₃", "plane": "(1 0 0)", "series": ["The cleavage of D0₂₃ ZrAl3", "The cleavage of D0₂₃ crystals on (1 0 0)"], "definition": "The work of separation is the energy to part the crystal at a cut, per unit area, and so is the sum of the two new faces' energies. The rigid one moves the two sides apart with no atom relaxed, and the traction is its slope with the opening. The cut is the one with the lowest relaxed work that was found in the plane's own cell, and the lowest work also counts any wider cell that was searched. Griffith's toughness is the stress intensity at which a sharp mode-I crack on this plane releases the lowest work, by anisotropic elasticity in plane strain. It is given as a range over the directions of the crack's front. It leaves out lattice trapping and plastic flow, so a ductile metal's real toughness is far higher. The z axis is the plane's normal, so a slab's upper face is (1 0 0).", "method": "r²SCAN in VASP 6.6.1 (a patched build), on 64 atoms that are 16.0 Å thick, in a cell of 4.00 × 17.21 Å, with about 12.5 Å of vacuum once they're apart. The learned potential PET-MAD ranked 21 cuts of the plane's own cell, and searched the lowest for other forms, in 184 relaxations from shakes and bursts of heat. No wider cell was searched. r²SCAN then relaxed the starts that are listed, and every value and structure here is DFT's. No atom was added or removed, and a reconstruction of a longer period would be missed. Proposed forms in which a layer peels off were left out, since in a metastable crystal they begin another phase. So were clean faces on which the search's heat or hard shakes had put an atom on another element's site, or sunk one metal below another, which takes diffusion. The slab's middle, with 16 of its atoms, was held as in the crystal. The rest was relaxed on 8 k-points, and the energy is on 20 k-points, with Methfessel–Paxton smearing of 0.2 eV and, where its faces differ, a dipole correction. A relaxation had that only if the slab has a gap and its two vacuum levels differ by over 1 eV. The closed cell has the same points in the plane, and its cut was opened by lengthening its third vector, with fewer points along that as it opens, which can move the curve's tail by up to 3% of the work. All values are from plane waves to 600 eV and the PAW datasets Zr_sv_GW and Al. Stresses were corrected for the basis's Pulay stress. Moments, parallel on each face, were tried on any d elements among the atoms that lose bonds. A magnetic state is given if it's over 4 meV lower, so where moments are just setting in, a traction can be too high by a few per cent of the peak. PBEsol, RPBE and r²SCAN+rVV10 repeated the key energies, and the traction at r²SCAN's peak, as single points on its structures, strained to their own lattices, but for r²SCAN+rVV10, which is on r²SCAN's. The other functionals had the starting moments of r²SCAN's magnetic states, and tried no others. Bader's charges are from critic2. Neighbours are listed out to 3.45 Å, or to 1.22 times the nearest one's distance if that is more, and gaps are those on the k-mesh. There is no spin–orbit coupling, zero-point motion or temperature.", "known_errors": "The main method missed its check against published measurements, most of them taken from abstracts or at second hand: Griffith's toughness was off by 64% (1.3 MPa√m) at the median of 12 measured planes of metallic crystals, and too low in 9, as plastic flow adds to the real one, and the order was right in 60% of the pairs whose measurements differ by over 30%. The plane of lowest toughness was one that is seen to cleave most readily in 36 of 47 crystals. In a sample of planes, a finer k-mesh or a thicker slab moved the work by under 1%, but by 3% where a face reconstructs deeply. Single points in a second code, our DFT code, on the same structures gave most works within 2%, and all within about 4%. With dispersion a slab still attracts its images: twice the vacuum raised such functionals' works by up to 0.013 J/m², which is 3% of a layered crystal's. A harder search of the wider cells was then added wherever a wider form competes, except in metallic elements, but such a plane may have a still lower one. The traction is that of the cut of the lowest rigid work, and on the learned potential another cut's peak is over 10% lower in 4% of planes.", "rigid_work_of_separation_J_per_m2": {"r2SCAN": 3.63, "PBEsol": 3.72, "RPBE": 3.14, "r2SCAN+rVV10": 3.97}, "relaxed_work_of_separation_J_per_m2": {"r2SCAN": 3.57, "PBEsol": 3.66, "RPBE": 3.08, "r2SCAN+rVV10": 3.9}, "agreement_on_the_lowest_work": "The methods span 0.82 J/m², or 23% of their mean size.", "peak_traction_GPa": {"r2SCAN": 25.7, "PBEsol": 24.9, "RPBE": 22.3, "r2SCAN+rVV10": 26.3}, "agreement_on_the_traction": "The methods span 4 GPa, or 16% of their mean size.", "opening_at_the_peak_r2SCAN_ang": 0.67, "Griffith_toughness_r2SCAN_MPa_sqrt_m": [0.88, 0.9], "stiffness_along_the_normal_r2SCAN_GPa": 226, "cut": {"bonds_broken_in_the_cell": "8 Zr–Al of 2.83 Å, 8 Al–Al of 2.83 Å, 4 Zr–Al of 2.86 Å, 4 Al–Al of 2.93 Å, 4 Al–Al of 2.94 Å, 4 Zr–Al of 3.02 Å", "outermost_atoms": "2 Zr + 6 Al on both faces", "gap_between_its_atomic_planes_ang": 2.0, "bonds_broken_per_nm2": 46.5, "rigid_work_per_broken_bond_r2SCAN_eV": 0.49}, "perfect_crystal_r2SCAN": {"space_group": "I4/mmm (139)", "conventional_cell_to_which_the_indices_refer": {"a_ang": 3.999, "c_ang": 17.208}, "atoms": [{"element": "Zr", "neighbours_ang": "4 Al at 2.830, 4 Al at 2.858, 4 Al at 3.017", "bader_charge_e": 0.81}, {"element": "Al", "neighbours_ang": "4 Al at 2.828, 4 Zr at 2.858, 4 Al at 2.944", "bader_charge_e": -0.33}, {"element": "Al", "neighbours_ang": "4 Al at 2.828, 4 Al at 2.929, 4 Zr at 3.017", "bader_charge_e": -0.23}, {"element": "Al", "neighbours_ang": "4 Zr at 2.830, 4 Al at 2.929, 4 Al at 2.944", "bader_charge_e": -0.25}]}, "rigid_opening_r2SCAN": {"columns": ["opening_ang", "energy_J_per_m2", "traction_GPa"], "rows": ["0 | 0.0 | 0.09", "0.15 | 0.092 | 11.6", "0.3 | 0.327 | 19.2", "0.45 | 0.653 | 23.7", "0.6 | 1.025 | 25.6", "0.67 | 1.205 | 25.7", "0.8 | 1.537 | 25.2", "1.05 | 2.127 | 21.8", "1.4 | 2.772 | 14.7", "1.9 | 3.251 | 5.75", "2.6 | 3.476 | 1.81", "3.6 | 3.574 | 0.72", "apart | 3.632 | –"]}, "starts_on_the_coarser_mesh_r2SCAN": [{"start": "the rigid cut", "work_J_per_m2": 3.57, "ended": "as the one given"}, {"start": "the rigid cut", "cut": {"bonds_broken_in_the_cell": "8 Zr–Al of 2.83 Å, 8 Al–Al of 2.83 Å, 4 Zr–Al of 2.86 Å, 4 Al–Al of 2.93 Å, 8 Al–Al of 2.94 Å, 4 Zr–Al of 3.02 Å", "outermost_atoms": "1 Al on the upper face and 2 Zr + 5 Al on the lower", "shape": "it shares one atomic plane's atoms between the sides"}, "work_J_per_m2": 3.69}, {"start": "the rigid cut", "cut": {"bonds_broken_in_the_cell": "8 Zr–Al of 2.83 Å, 8 Al–Al of 2.83 Å, 4 Zr–Al of 2.86 Å, 6 Al–Al of 2.93 Å, 6 Al–Al of 2.94 Å, 4 Zr–Al of 3.02 Å", "outermost_atoms": "2 Al on the upper face and 2 Zr + 4 Al on the lower", "shape": "it shares one atomic plane's atoms between the sides"}, "work_J_per_m2": 3.79}, {"start": "the potential's lowest", "cut": {"bonds_broken_in_the_cell": "8 Zr–Al of 2.83 Å, 8 Al–Al of 2.83 Å, 4 Zr–Al of 2.86 Å, 4 Al–Al of 2.93 Å, 8 Al–Al of 2.94 Å, 4 Zr–Al of 3.02 Å", "outermost_atoms": "1 Al on the upper face and 2 Zr + 5 Al on the lower", "shape": "it shares one atomic plane's atoms between the sides"}, "work_J_per_m2": 3.69}, {"start": "a shake of the best", "work_J_per_m2": 3.57}], "relaxed_slab_r2SCAN": {"work_function_eV": 4.3, "outermost_atoms_of_either_face": [{"element": "Al", "depth_ang": 0.0, "moved_outwards_ang": 0.15, "moved_sideways_ang": 0.0, "neighbours_ang": "2 Al at 2.911, 2 Zr at 2.951, 4 Al at 2.977", "bader_charge_e": -0.11}, {"element": "Al", "depth_ang": 0.08, "moved_outwards_ang": 0.07, "moved_sideways_ang": 0.0, "neighbours_ang": "2 Al at 2.814, 4 Zr at 2.926, 2 Al at 2.945", "bader_charge_e": -0.55}, {"element": "Zr", "depth_ang": 0.13, "moved_outwards_ang": 0.02, "moved_sideways_ang": 0.09, "neighbours_ang": "2 Al at 2.809, 1 Al at 2.876, 2 Al at 2.926, 3 Al at 2.972", "bader_charge_e": 0.92}, {"element": "Al", "depth_ang": 0.13, "moved_outwards_ang": 0.02, "moved_sideways_ang": 0.04, "neighbours_ang": "2 Zr at 2.866, 2 Al at 2.879, 1 Al at 2.902, 3 Al at 2.974", "bader_charge_e": -0.12}, {"element": "Al", "depth_ang": 0.23, "moved_outwards_ang": -0.08, "moved_sideways_ang": 0.03, "neighbours_ang": "2 Al at 2.772, 3 Al at 2.882, 2 Zr at 2.973, 1 Zr at 2.991", "bader_charge_e": -0.39}], "structure": {"cell_ang": [[3.999, 0.0, 0.0], [0.0, 17.208, 0.0], [0.0, 0.0, 26.5]], "atoms_ang": ["Zr 3.999 15.073 6.230", "Zr 3.999 2.135 6.230", "Al 2.000 17.208 6.176", "Al 2.000 8.604 6.100", "Al 2.000 12.875 6.326", "Al 2.000 4.332 6.326", "Al 3.999 10.806 6.227", "Al 3.999 6.401 6.227", "Zr 5.999 23.812 8.271", "Zr 5.999 10.603 8.271", "Al 3.999 25.812 8.216", "Al 3.999 17.208 8.156", "Al 3.999 21.524 8.245", "Al 3.999 12.891 8.245", "Al 5.999 19.345 8.203", "Al 5.999 15.071 8.203", "Zr 7.998 32.388 10.241", "Zr 7.998 19.236 10.241", "Al 5.999 34.416 10.213", "Al 5.999 25.812 10.248", "Al 5.999 30.125 10.246", "Al 5.999 21.499 10.246", "Al 7.998 27.970 10.245", "Al 7.998 23.653 10.245", "Zr 9.998 40.977 12.249", "Zr 9.998 27.854 12.249", "Al 7.998 43.020 12.249", "Al 7.998 34.416 12.249", "Al 7.998 38.718 12.249", "Al 7.998 30.114 12.249", "Al 9.998 36.577 12.249", "Al 9.998 32.254 12.249", "Zr 11.997 49.581 14.248", "Zr 11.997 36.458 14.248", "Al 9.998 51.623 14.248", "Al 9.998 43.020 14.248", "Al 9.998 47.321 14.248", "Al 9.998 38.718 14.248", "Al 11.997 45.181 14.248", "Al 11.997 40.858 14.248", "Zr 13.997 58.199 16.255", "Zr 13.997 45.047 16.255", "Al 11.997 60.227 16.284", "Al 11.997 51.623 16.248", "Al 11.997 55.936 16.251", "Al 11.997 47.310 16.251", "Al 13.997 53.782 16.252", "Al 13.997 49.465 16.252", "Zr 15.996 66.832 18.225", "Zr 15.996 53.623 18.225", "Al 13.997 68.831 18.280", "Al 13.997 60.227 18.340", "Al 13.997 64.544 18.251", "Al 13.997 55.911 18.251", "Al 15.996 62.365 18.294", "Al 15.996 58.090 18.294", "Zr 17.996 75.300 20.267", "Zr 17.996 62.362 20.267", "Al 15.996 77.435 20.320", "Al 15.996 68.831 20.396", "Al 15.996 73.103 20.171", "Al 15.996 64.560 20.171", "Al 17.996 71.034 20.269", "Al 17.996 66.629 20.269"]}}, "run_times": ["r²SCAN relaxation of the crystal, in VASP (8 atoms): 1,007 s on 32 vCPUs (Intel Xeon).", "a search of cuts and their faces on the learned potential PET-MAD (64 atoms): 1,634 s on 16 vCPUs (Intel Xeon).", "r²SCAN relaxation of a slab, in VASP, 4 runs (64 atoms): 2,839 to 4,254 s each on 32 vCPUs (AMD EPYC, Intel Xeon).", "r²SCAN trial of moments, in VASP (64 atoms): 2,025 s on 32 vCPUs (AMD EPYC).", "r²SCAN relaxation of a slab, from a shake, in VASP (64 atoms): 4,090 s on 32 vCPUs (Intel Xeon).", "r²SCAN single point of a slab, in VASP, 5 runs (64 atoms): 888 to 5,548 s each on 32 vCPUs (AMD EPYC, Intel Xeon).", "r²SCAN single point of the closed cell, in VASP (64 atoms): 1,270 s on 32 vCPUs (Intel Xeon).", "r²SCAN single point of a partly opened cut, in VASP, 11 runs (64 atoms): 1,003 to 2,876 s each on 32 vCPUs (AMD EPYC, Intel Xeon).", "PBEsol relaxation of the crystal, in VASP (8 atoms): 119 s on 32 vCPUs (AMD EPYC).", "PBEsol single point of the closed cell, in VASP (64 atoms): 1,214 s on 32 vCPUs (AMD EPYC).", "PBEsol single point of a slab, in VASP, 2 runs (64 atoms): 787 to 1,404 s each on 32 vCPUs (AMD EPYC, Intel Xeon).", "PBEsol single point of a partly opened cut, in VASP (64 atoms): 803 s on 32 vCPUs (AMD EPYC).", "RPBE relaxation of the crystal, in VASP (8 atoms): 197 s on 32 vCPUs (AMD EPYC).", "RPBE single point of the closed cell, in VASP (64 atoms): 802 s on 32 vCPUs (AMD EPYC).", "RPBE single point of a slab, in VASP, 2 runs (64 atoms): 1,236 to 1,272 s each on 32 vCPUs (AMD EPYC).", "RPBE single point of a partly opened cut, in VASP (64 atoms): 1,429 s on 32 vCPUs (Intel Xeon).", "r²SCAN+rVV10 single point of the closed cell, in VASP (64 atoms): 1,219 s on 32 vCPUs (AMD EPYC).", "r²SCAN+rVV10 single point of a slab, in VASP, 2 runs (64 atoms): 1,974 to 2,660 s each on 32 vCPUs (AMD EPYC).", "r²SCAN+rVV10 single point of a partly opened cut, in VASP (64 atoms): 1,986 s on 32 vCPUs (Intel Xeon).", "r²SCAN phonons and stiffness of the unstrained crystal, in VASP (32 atoms): 8,121 s on 32 vCPUs (Intel Xeon)."]}